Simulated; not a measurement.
{"series": "The size of a vacancy of Ti in metals", "what_changes": "the host", "about": "These values are gathered from the members' own records, and the series may have further members that aren't given here. A pair of members is compared in the methods that have both. The methods disagree on it if two put it in opposite orders, each by more than any stated margin, and it's otherwise too close to tell if one is within that margin. Signs are counted likewise. A percentage is null where the mean size is within the margin. Agreement between methods doesn't show that they're right.", "quantities": [{"quantity": "the relaxation volume, in Å³", "methods_and_checks": ["Plane-wave PAW DFT, from supercells' stresses, with each method on its own lattice. On about 4×4×4 k-points the main method (PBEsol, or RPBE in Fe, Co and Ni) missed 63 measured volumes of solutes and vacancies in elemental metals by just over 25% of their mean size on average, with every clear sign right, which narrowly fails a mark that was set beforehand. It was worst in iron and for both vacancies that were checked, whose contractions came out about twice the measured ones. No compound was checked. The series' departures from straight lines depend on the k-mesh, and are unsure."], "members": [{"member": "C54 TiSi2", "PBEsol": -3.5, "r²SCAN": -3.3, "RPBE": -3.7}, {"member": "rock-salt TiC", "PBEsol": -1.0, "r²SCAN": -0.4, "RPBE": -0.5}, {"member": "rock-salt TiN", "PBEsol": -3.1, "r²SCAN": -3.1, "RPBE": -3.2}], "agreement": {"margin": 0.7, "all methods": {"on_each_member's_sign": {"agree": 2, "disagree": 0, "too_close_to_tell": 1}, "on_each_pair's_order": {"agree": 2, "disagree": 0, "too_close_to_tell": 1}}, "r²SCAN against PBEsol": {"on_each_member's_sign": {"agree": 2, "disagree": 0, "too_close_to_tell": 1}, "on_each_pair's_order": {"agree": 2, "disagree": 0, "too_close_to_tell": 1}, "mean_difference": 0.267, "mean_absolute_difference_as_percent_of_the_mean_size": 10.5, "mean_absolute_difference_in_changes_between_members_as_percent_of_their_mean_size": 24.0}, "RPBE against PBEsol": {"on_each_member's_sign": {"agree": 2, "disagree": 0, "too_close_to_tell": 1}, "on_each_pair's_order": {"agree": 2, "disagree": 0, "too_close_to_tell": 1}, "mean_difference": 0.0667, "mean_absolute_difference_as_percent_of_the_mean_size": 10.5, "mean_absolute_difference_in_changes_between_members_as_percent_of_their_mean_size": 28.0}}}]}